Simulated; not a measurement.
{"formula": "CuZn2InSe4", "space_group": "I-42m", "property": "point defect", "of": {"defect": "Mg on In's site"}, "method": {"name": "HSE06 supercell at one k-point, with the atoms held where r²SCAN left them after a search in PBEsol, and corrected for its size", "program": "VASP 6.6.1, with our DFT code for the band gap and the permittivities, our DFT code for the step to the valence-band top, and pydefect 0.10.1 for the correction", "known_error": "Only two deep acceptors' levels were checked, which were 0.06 and 0.13 eV deeper than measured; it binds localised holes less deeply than our study in r²SCAN, by up to 2 eV in the widest gaps. Any check of this hybrid's levels against measurement, here or in the notes, used r²SCAN's step from the supercell's highest filled level to the valence-band top. None was repeated with the hybrid's own step, which is used here. That step is calculated in our DFT code, and is taken to be the same in VASP."}, "notes": ["Charges from +1 to −1 were calculated, in a supercell of 48 atoms whose images lie 10.7 Å apart. There, at one mean-value k-point, away from Γ, VASP relaxed six defect structures with PBEsol, and then, with r²SCAN, the best at each charge that the defect held. A relaxation stops, often at its first step in the second functional, once it is predicted to gain under 4 meV more in the first or 8 meV in the second, and that gain is counted. One that runs out of steps may have up to 50 meV left. The size correction (after Kumagai and Oba) uses a static permittivity of 11.0 to 11.2 by axis.", "Only the nearest neighbours are listed, so longer bonds may be left out.", "A shallow level's depth isn't the hybrid's own, since the model takes its mass and permittivity from the study in r²SCAN.", "The remaining notes are on the crystal's structure and ground state.", "r²SCAN puts Cu's and Ag's filled d levels too high, so such a compound's gap is typically 0.6 to 1.1 eV too narrow, and can close."], "structure": {"cell": {"a": 5.735, "c": 11.497}, "sites": [["Cu", "2a", 0, 0, 0], ["Zn", "4d", 0, 0.5, 0.25], ["In", "2b", 0, 0, 0.5], ["Se", "8i", 0.2356, 0.2356, 0.1284]], "relaxed_in": "r²SCAN", "starting_structure": "a calculated one from the Materials Project"}, "values": {"host_band_gap_eV": 1.43, "stable_charges": [0, -1], "further_charges_may_be_stable": true, "transition_levels": [{"charges": "0/-1", "above_valence_band_eV": 0.06, "below_conduction_band_eV": 1.37, "kind": "shallow acceptor"}]}, "ground_state": {"method": "r²SCAN", "program": "our DFT code", "energy_above_hull_meV_per_atom": 5, "magnetic_order": "none"}, "notes_on_the_results": {"notes": ["VASP then ran HSE06 on two of the defect's structures and on the perfect cell, with the atoms held. Those are the states that were stable in r²SCAN or might become so, and the hybrid hasn't tested any other charge. The valence-band top is the perfect cell's highest level, moved by HSE06's own step from its k-point to the true top, and the gap of 1.4 eV is HSE06's by our DFT code. The step from the perfect cell's highest filled level to the valence-band top is 0.30 eV, by two HSE06 runs in our DFT code on r²SCAN's structures: the perfect supercell at its one k-point, and the crystal's own cell on a k-mesh. Having only one k-point shifts that level, usually downwards through the exact exchange, and counting the step from it cancels that error.", "As the Fermi level rises through the gap, the defect's charge goes from 0 to −1. (0/−1) is shallow: no deeper state of its hole was found, and a hydrogen-like model with a calculated band mass of 0.58 free-electron masses binds it by roughly 0.064 eV. No positive state was found to be stable in the gap (but no starting structure put a second hole into the first one's distortion).", "Counting from the valence-band top, the study from r²SCAN's energies, in the same gap, has (0/−1) at 0.21 eV. That study's energy at a charge of 0 isn't plain r²SCAN's, whose self-interaction tends to spread a carrier. The trapped hole's energy is taken from its orbital, as calculated in the same structure without that carrier.", "At a charge of −1, it has 4 Se at 2.54 Å, where In had 4 Se at 2.60 Å."]}, "run_times": {"this_property": ["Our DFT code, r²SCAN single point (8 atoms, 75 k-points): 10 s on 4 vCPUs (AMD EPYC).", "Our DFT code, HSE06 single point (8 atoms, 75 k-points): 33 s on 16 vCPUs (AMD EPYC).", "Our DFT code, r²SCAN single point with band energies (8 atoms, 5×5×5 k-mesh, bands at 4 k-points): 12 s on 4 vCPUs (AMD EPYC).", "Our DFT code, r²SCAN DFPT Γ-point phonons, permittivity and Born charges with their ground state (8 atoms, 200 k-points, further k-points of its own for the field's response): 70 s on 16 vCPUs (AMD EPYC).", "pydefect, finite-size charge corrections, 9 runs: 2 s each on 4 vCPUs, summing to 18 s.", "Our DFT code, HSE06 single point of the perfect supercell for the step to the valence-band top (48 atoms, 1 k-point): 12 s on 16 vCPUs (Intel Xeon).", "Our DFT code, HSE06 single point with band edges for the step to the valence-band top (8 atoms, 125 k-points): 14 s on 16 vCPUs (Intel Xeon).", "Its runs, timed or not, include those on the perfect crystal, and the semilocal search for the defect's structures."]}}